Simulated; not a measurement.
{"formula": "CsNa2MnO4", "space_group": "I-42m", "property": "electric field gradients and quadrupole couplings", "method": {"name": "r²SCAN+U (U = 1.7 eV on Mn)", "program": "dft", "known_error": "In our tests on 74 crystals, none a known magnet or with a U, 83 quadrupole couplings lay typically 10% from the measured ones, but small ones can be far off, and in four salts with nearly degenerate d orbitals Fe's Mössbauer splittings were mostly 1.6 to 3 times too large."}, "notes": ["The gradients are for atoms at rest. Vzz is the tensor's principal value of largest size. A coupling is the size of eQVzz/h, for the isotope's tabulated quadrupole moment Q (Stone, IAEA, INDC(NDS)-0833, 2021).", "The gradients are those of the magnetic state, whose order, uneven filling of the orbitals or slight distortion can give a site a gradient or an asymmetry that the structure's symmetry forbids. Where it makes a site's atoms differ, the largest is given. An NQR line leaves out the hyperfine field of that order, which would split it.", "The remaining notes are on the crystal's structure and ground state.", "In our tests on oxides, the gap in r²SCAN with a U missed measured ones by 0.5 eV on average, and was about as often too wide as too narrow.", "r²SCAN+U can choose the wrong magnetic order, or give one to a crystal that really has none."], "caution": "The crystal's structure or ground state is in some doubt; see the notes after the results.", "values": {"sites": {"Cs": {"Vzz_1e21_V_per_m2": -2.98, "asymmetry": 0.0, "isotope": "133Cs", "quadrupole_coupling_size_MHz": 0.247, "highest_NQR_line_MHz": 0.053}, "Na": {"Vzz_1e21_V_per_m2": 1.49, "asymmetry": 0.0, "Vzz_axis": "along c", "isotope": "23Na", "quadrupole_coupling_size_MHz": 3.75, "highest_NQR_line_MHz": 1.88}, "Mn": {"Vzz_1e21_V_per_m2": -1.55, "asymmetry": 0.0, "isotope": "55Mn", "quadrupole_coupling_size_MHz": 12.3, "highest_NQR_line_MHz": 3.7}, "O": {"Vzz_1e21_V_per_m2": 7.72, "asymmetry": 0.15, "isotope": "17O", "quadrupole_coupling_size_MHz": 4.78, "highest_NQR_line_MHz": 1.43}}}, "structure": {"cell": {"a": 5.861, "c": 7.684}, "sites": [["Cs", "2a", 0, 0, 0], ["Na", "4d", 0, 0.5, 0.25], ["Mn", "2b", 0, 0, 0.5], ["O", "8i", 0.1662, 0.1662, 0.3708]], "relaxed_in": "r²SCAN+U (U = 1.7 eV on Mn)", "starting_structure": "a calculated one, made by putting other elements into a structure from the Materials Project or the Crystallography Open Database and relaxing it with the learned potential PET-OMat"}, "ground_state": {"method": "r²SCAN+U", "program": "dft", "energy_above_hull_meV_per_atom": 30, "magnetic_order": "antiferromagnetic"}, "notes_on_the_results": {"notes": ["The remaining notes are on the crystal's structure and ground state.", "The electrons with a U may settle in several states, and this is the lowest that a search found in this cell."]}, "run_times": {"this_property": ["r²SCAN+U single point with electric field gradients (16 atoms, 192 k-points, spin-polarised): 24 s on 16 vCPUs (AMD EPYC)."]}}